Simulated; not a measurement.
{"fragment": "CCF", "formula": "C2F", "face": "Ir(111)", "about": "Part of a network of reactions for the thermal atomic layer deposition of Ir on itself. The slab was cut from the crystal at rev-vdW-DF2's lattice (a = 3.859 Å), and is 11.1 Å thick, with its lowest 67% of atoms held. In rev-vdW-DF2's tests of this slab with Cl, CO and an adatom, a finer k-mesh than the energies' moved an energy of adsorption by up to 0.02 eV (1.0%), a wider cell (where the site was the same) by 0.05 eV (2.3%), and more held layers by 0.06 eV (2.9%), where the percentages are of those energies' mean size.", "method": "Plane-wave PAW DFT. rev-vdW-DF2 made the structures and vibrations, from starts that learned potentials proposed, and r²SCAN+rVV10, optB88-vdW and RPBE are single points on those structures. optB88-vdW is close kin to rev-vdW-DF2, so their agreement shows little, and RPBE has no dispersion, so it binds large fragments too weakly. A star marks what is adsorbed. Each fragment is alone in its cell on a clean face, where a film that grows is crowded and rough. Energies are electronic, with no zero-point energy unless they say so. The slab is Ir96, with its lowest 64 atoms held, in a cell of 1.03 nm² by 27.5 Å, with a dipole correction. Its k-mesh is 2×2 shifted for structures and 3×3 shifted for energies, which are extrapolated from a Gaussian smearing of 0.2 eV. Each energy had a search for lower electronic states. rev-vdW-DF2's also tested for a magnet, and the other methods have spin only where it found one. Free molecules and solids were relaxed in rev-vdW-DF2 too, in cells and meshes of their own, and each method has one cutoff for them and the slab. Atoms count as bonded within 1.22 times the sum of their covalent radii plus 0.1 Å, and hollows of different stacking aren't told apart. Wavenumbers are with the slab held still, so by the reduced mass the stretch of a bond to one of its atoms is too low, by up to about half where that atom is much the lighter.", "search": "The learned potential PET-MAD relaxed 112 starts, which were made by docking it at random sites. It then tried 64 changes to the lowest. Another learned potential relaxed 144 more starts. DFT relaxed 5 of the proposed structures.", "known_errors": ["Against 9 binding energies of H, O and small molecules on Ru, Rh and Ir, derived from measurements, the mean absolute error was 0.33 eV (29% of the mean size) in rev-vdW-DF2, 0.49 (43%) in r²SCAN+rVV10, 0.33 (29%) in optB88-vdW and 0.29 (25%) in RPBE. In rev-vdW-DF2, all of them were too strong. RPBE's error is mostly that of NH₃ and two alkanes, which it binds too weakly or not at all. In rev-vdW-DF2, 7 differences between them of over 0.2 eV (0.61 on average) were 25% off, and 100% had the right sign. So rev-vdW-DF2 missed our pass mark (0.2 eV and 25%, with differences under 50% off and 85% right in sign). Trends between faces are barely tested. No measured case had a halogen, a precursor or a large ligand, or was on Mo or a compound.", "A random 75 early fragments were searched again, about three times as hard and from another seed. In rev-vdW-DF2 that found a state over 0.1 eV lower (3% of a mean formation energy) in 6 of them, by at most 0.8 eV. The larger ones among them had had about 50 to 65 starts on PET-MAD, where later ones have 112."], "formation_energy_eV": {"reaction": "2 CH4(g) + HF(g) → CCF* + 4.5 H2(g)", "rev-vdW-DF2": 3.47, "r²SCAN+rVV10": 3.65, "optB88-vdW": 3.53, "RPBE": 4.25, "range": "0.78 eV, 21% of their mean size (0.18 eV without RPBE)", "signs": "agree"}, "in_rev-vdW-DF2": {"bonded": "C to 3 Ir; C to 1 Ir", "bonds_to_the_slab_Å": {"C1–Ir(s)": [2.0, 2.0, 2.27], "C2–Ir(s)": [1.9]}, "own_bonds_Å": {"C1–C2": 1.4, "C2–F3": 1.3}, "bader_charge_e": -0.4, "bader_charges_e": {"C1": -0.32, "C2": 0.53, "F3": -0.61}, "work_function_eV": {"clean": 5.75, "with_it": 5.54}, "d_band_centre_of_the_bonded_atoms_when_clean_eV": -2.13, "largest_move_of_a_slab_atom_Å": 0.25, "wavenumbers_cm-1": "43 157 272 372 447 486 698 995 1416", "poses_and_their_eV_above_it_on_the_structures_mesh": [["C to 3 Ir; C to 1 Ir", 0.0], ["C to 3 Ir (×2)", 0.07], ["C to 3 Ir; C to 2 Ir", 0.09]], "structure_Å": "C1 0.00 0.00 1.36; C2 1.09 -0.63 1.98; F3 1.40 -0.81 3.23; Ir(s) -1.22 -0.93 0.09; Ir(s) 1.69 -0.98 0.21; Ir(s) 0.20 1.52 0.09"}, "run_times": ["a search for a fragment's poses with the learned potential PET-MAD (99 atoms): 650 s on 16 vCPUs (Intel Xeon).", "relaxations with a learned potential, and not DFT (99 atoms): 17 s on one shared H100.", "rev-vdW-DF2 relaxation of a slab, 6 runs (96 to 99 atoms): 58 to 338 s each on 16 vCPUs (AMD EPYC, Intel Xeon).", "rev-vdW-DF2 single point on a slab, with a search for lower electronic states, 3 runs (96 to 99 atoms): 30 to 1,642 s each on 16 vCPUs (AMD EPYC, Intel Xeon).", "r²SCAN+rVV10 single point on a slab, with a search for lower electronic states, 2 runs (96 to 99 atoms): 206 to 566 s each on 16 vCPUs (AMD EPYC, Intel Xeon).", "optB88-vdW single point on a slab, with a search for lower electronic states, 2 runs (96 to 99 atoms): 52 to 105 s each on 16 vCPUs (AMD EPYC).", "RPBE single point on a slab, with a search for lower electronic states, 2 runs (96 to 99 atoms): 39 to 100 s each on 16 vCPUs (AMD EPYC, Intel Xeon).", "rev-vdW-DF2 force constants of an adsorbate by finite differences in the DFT code (99 atoms): 866 s on 16 vCPUs (Intel Xeon)."]}